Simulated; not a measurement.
{"formula": "Eu2CdAs2", "space_group": "Cmc2_1", "property": "optical response and colour of a metal", "method": {"name": "r²SCAN+rVV10", "program": "dft", "known_error": "In our tests on 21 metals, its reflectance near 633 nm missed the measured one by 4 percentage points in the median, but by 19 to 28 in copper, TiN and AuAl₂, and in an earlier test by 38 in VN."}, "notes": ["The spectrum is that of independent particles, without local fields or spin–orbit coupling. The free electrons' damping isn't calculated, but taken as 0.1 eV. The transitions between bands are smeared by 0.1 eV, and their lifetimes, which would smooth peaks and dips, are left out.", "A reflectance is a flat surface's at normal incidence, and the colour is that of its mirror reflection in daylight. They and ε are means over polarisations. The film is free-standing and has that mean ε, and the sunlight is AM1.5G. The sphere is far smaller than the wavelength, and a value for a range is a mean over photon energy. The dip is the lowest clear local minimum from 390 to 750 nm, and its place is only rough.", "These are the figures of the magnetic order that is given, and can change much with that order. The plasma energy and colour can be far off if the moments are false. r²SCAN+rVV10 misplaces the f levels of Eu, so the transitions from or to them are unreliable.", "The remaining notes are on the crystal's structure and ground state.", "r²SCAN can make the volume of a compound of divalent Eu 5% too small."], "caution": "Some of these results are doubtful; see the notes after them.", "structure": {"cell": {"a": 4.386, "b": 16.641, "c": 7.298}, "sites": [["Eu", "4a", 0, 0.0332, 0], ["Eu", "4a", 0, 0.2008, 0.341], ["Cd", "4a", 0, 0.4016, 0.1616], ["As", "4a", 0, 0.1787, 0.7628], ["As", "4a", 0, 0.4361, 0.7906]], "relaxed_in": "r²SCAN+rVV10", "starting_structure": "a measured one from the Crystallography Open Database"}, "values": {"unscreened_plasma_energy_of_free_electrons_eV": null, "polarisation_of_plasmon_and_onset": "none, as they are those of the mean ε", "lowest_plasmon_eV": null, "interband_onset_eV": null, "reflectance_percent": {"450 nm": 38, "550 nm": 32, "633 nm": 32, "650 nm": 31}, "permittivity_at_633_nm": {"ε1": 11, "ε2": 4.9}, "dip_in_reflectance": {"wavelength_nm": 740, "reflectance_percent": 28}, "interband_ε2": {"0.5 eV": 8.0, "0.75 eV": 8.5, "1 eV": 8.1, "1.25 eV": 6.0, "1.5 eV": 5.4, "2 eV": 5.1, "3 eV": 12, "5 eV": 8.5}, "colour_CIELAB": {"L*": 64, "a*": 1, "b*": -6, "C*": 6}, "sunlight_absorbed_by_an_opaque_piece_percent": 67, "daylight_through_a_10_nm_film_percent": 49, "width_of_hyperbolic_range_eV": 0.0, "absorption_of_a_small_sphere_in_water_um2_per_um3": {"400 to 700 nm": 6.5, "700 to 1350 nm": 4.2}, "mean_interband_ε2_from_800_to_2500_nm": 7.3}, "ground_state": {"method": "r²SCAN+rVV10", "program": "dft", "energy_above_hull_meV_per_atom": 0, "magnetic_order": "ferromagnetic"}, "notes_on_the_results": {"notes": ["In this method it is a semimetal, whose few free carriers depend on how the Fermi level is smeared. Their plasma energy comes out about 0.6 eV (1.0 along a, 0.4 along b and 0.4 along c), which is too rough to count as a value, and the plasmon gets none either.", "Up to 8 eV, the mean ε₂ of the transitions between bands has a local peak of 15 at 3.8 eV. It is already over 1 at 0.3 eV, the lowest energy that is looked at, so no onset is given.", "At 633 nm, depending on the polarisation, it reflects 30% along a, 34% along b and 31% along c, a contrast of 3 points by the unrounded values.", "Between 0.5 and 5 eV, a small sphere of it in water absorbs with its most prominent peak at 1.56 eV, where its cross-section for each volume is 4.8 μm² per μm³ and ε is 8.4 + 5.1i for the polarisation that absorbs most. By 5 eV that cross-section has risen further, to 61. The sphere's plasmon needs ε₁ near −3.5 and a small ε₂.", "From 4.30 eV to 4.36 eV, ε₁ is negative for one polarisation and positive for another. But to count as hyperbolic it has to be larger in size than ε₂ in both, and no such range is 0.05 eV wide. Within that stretch it comes nearest at 4.32 eV, where ε is 0.07 + 13i along a, 0.39 + 13i along b and −0.49 + 13i along c.", "The remaining notes are on the crystal's structure and ground state.", "Its volume ends 5% smaller than in the measured structure from which it began, which is beyond the usual error.", "r²SCAN puts europium's filled 4f states too high, which often closes a gap, and then makes its magnetic order unreliable. In that functional the crystal's electrons nearly fill whole bands, so the real one may well be a semiconductor.", "r²SCAN+rVV10 can choose the wrong magnetic order in a metal."]}, "run_times": {"this_property": ["r²SCAN+rVV10 single point with independent-particle optics (10 atoms, 400 k-points, 122 empty bands, spin-polarised): 76 min on 16 vCPUs (AMD EPYC)."]}}